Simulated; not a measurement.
{"formula": "Nb2F13", "space_group": "P-1", "property": "magnetic ground state among collinear orders", "method": {"name": "r²SCAN+rVV10", "program": "dft", "known_error": "On insulators without a U in our tests, it told rightly whether a magnet has a net moment or is an antiferromagnet in 124 of 135, missed measured ordered moments by 0.4 μB on average, and gave an order to 9 of 22 that really have none. Its competing phases and elements may have used any of our builds. Put on one zero, their energies agreed within 0.13 meV per atom in nine of ten, but about one magnetic run in fifty ended in another state."}, "notes": ["The moments are spins alone, and a site's is that within a sphere whose radius is about 0.4 of its atom's shortest bond.", "A label such as F1 counts that element's sites, in the structure's order.", "Where the moments lie on non-metals, the gap in r²SCAN+rVV10 can be far narrower than a hybrid functional's."], "caution": "Some of these results are doubtful; see the notes after them.", "structure": {"cell": {"a": 5.034, "b": 6.056, "c": 7.068, "alpha": 71.86, "beta": 86.47, "gamma": 79.97}, "sites": [["Nb", "2i", 0.1687, 0.8691, 0.3295], ["F", "1a", 0, 0, 0], ["F", "2i", 0.0395, 0.6239, 0.2887], ["F", "2i", 0.0642, 0.1981, 0.1793], ["F", "2i", 0.1904, 0.0852, 0.5212], ["F", "2i", 0.3445, 0.6729, 0.5556], ["F", "2i", 0.3798, 0.568, 0.9552], ["F", "2i", 0.4896, 0.8694, 0.1917]], "relaxed_in": "r²SCAN+rVV10", "starting_structure": "a calculated one from the Alexandria database"}, "values": {"magnetic_order": "ferromagnetic", "kind_of_order_is_decided_in_this_method": false, "net_moment_μB_per_formula_unit": 1.0, "magnetisation_T": 0.058, "site_moments_μB": {"F1": 0.54, "F3": 0.23}}, "ground_state": {"method": "r²SCAN+rVV10", "program": "dft", "energy_above_hull_meV_per_atom": 81}, "notes_on_the_results": {"notes": ["The lowest orders that were compared lie within 1 meV per magnetic atom of each other, so in this method the crystal would order only below about 10 K, if at all, unless other pairs of spins couple more strongly.", "The magnetic order is undecided, since the lowest states are too close to rank with confidence. One of them has opposed spins and no net moment, and the values are for another.", "This is the lowest state found from nine collinear starts. With the full k-points, and relaxed only where that promised a gain, the best other state, in which the share of F1–F1 pairs that are opposed is all at 5.03 Å, none at 6.06 Å and none at 7.07 Å, lies within 0.1 meV per magnetic atom of it. The atoms that count as magnetic here are 8% of the F."]}}